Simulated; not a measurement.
{"formula": "Ba2PaSb3", "space_group": "C2/m", "property": "orbital make-up of the electronic states", "method": {"name": "r²SCAN+rVV10, with Löwdin's projections of the states", "program": "our DFT code", "known_error": "In our tests on 61 crystals, our DFT code and VASP agreed within 0.05 eV on a centre and 1 point on a share nine times in ten, but another choice of orbitals often changes a share by 10 to 60% of itself, and typically moves a centre by 0.1 eV, or by 0.3 for an early metal's d and 0.7 for a metal's p."}, "notes": ["Our DFT code projects the states on free atoms' orbitals, made orthogonal by Löwdin's method, and our own script averages over energy, so counts and shares are approximate.", "A shell's centre is the mean energy of the middle 80% of its filled states, over all its element's atoms, and its marks are the means around their 10% and 90% points. Its count includes its share of the bonds, so a formally empty shell has one too.", "Energies are from the valence-band top, and states are counted down to −12 eV, or −17 for Ba 5p, Pa 6d, Sb 5s and Sb 5p. A shell may have gaps between its marks, so its centre is a mean and needn't be a level. Weight in a distant band can pull a mark far out, and the centre too.", "In reality the 5f states of Pa are much changed by spin–orbit coupling and by correlation, which are left out, so their figures are only a rough guide.", "The shares of the highest filled and the lowest empty state are means over any states that are degenerate with them. Those within 0.3 eV can differ, since a flatter band nearby can outweigh that state.", "The rest of the states lies in shells that aren't named, such as most elements' outer s, or in no orbital, as between the atoms. Most metals' empty p shells aren't projected on, so their neighbours' counts and shares take in part of that weight.", "The empty d shell of Ba is projected on for the shares, and not for the counts.", "The d shells of Ba and Pa are wide enough to take in part of the neighbours' states, so their weight in the filled states can be too high.", "These states are calculated without spin–orbit coupling, which would split Ba 5p and Sb 5p.", "The remaining notes are on the crystal's structure and ground state.", "Few compounds of Pa have been made, so a missing competing phase is likelier than usual.", "Without spin–orbit coupling, a narrow gap in r²SCAN+rVV10 of a compound of Sb, Te, Hg or Tl can be too wide as well as too narrow."], "structure": {"cell": {"a": 8.158, "b": 14.127, "c": 8.34, "beta": 109.15}, "sites": [["Ba", "2a", 0, 0, 0], ["Ba", "2d", 0, 0.5, 0.5], ["Ba", "4g", 0, 0.3419, 0], ["Pa", "4h", 0, 0.1682, 0.5], ["Sb", "4i", 0.2055, 0, 0.7107], ["Sb", "8j", 0.2447, 0.1825, 0.2844]], "relaxed_in": "r²SCAN+rVV10", "starting_structure": "a calculated one from the Alexandria database"}, "values": {"filled_shells": {"Ba 5p": {"electrons_per_atom": 6.0, "centre_eV": -13.01, "lower_mark_eV": -13.2, "upper_mark_eV": -12.5}, "Pa 6d": {"electrons_per_atom": 2.9, "centre_eV": null, "lower_mark_eV": null, "upper_mark_eV": -0.7}, "Pa 5f": {"electrons_per_atom": 1.6, "centre_eV": -0.44, "lower_mark_eV": -1.4, "upper_mark_eV": -0.1}, "Sb 5s": {"electrons_per_atom": 1.6, "centre_eV": -7.93, "lower_mark_eV": -8.5, "upper_mark_eV": -7.2}, "Sb 5p": {"electrons_per_atom": 4.1, "centre_eV": -1.11, "lower_mark_eV": -2.3, "upper_mark_eV": -0.3}}, "shares_within_0.3_eV_of_the_valence_band_top_percent": {"Sb 5p": 57, "Pa 5f": 27, "Ba 5d": 11, "Pa 6d": 2, "the rest": 3}, "shares_within_0.3_eV_of_the_conduction_band_bottom_percent": {"Pa 5f": 82, "Ba 5d": 11, "Pa 6d": 5, "Sb 5p": 1, "the rest": 1}, "shares_of_the_highest_filled_state_percent": {"Pa 5f": 50, "Sb 5p": 47, "Ba 5d": 1, "Pa 6d": 1, "the rest": 1}, "shares_of_the_lowest_empty_state_percent": {"Ba 5d": 52, "Pa 6d": 29, "Pa 5f": 12, "Sb 5p": 2, "the rest": 5}}, "ground_state": {"method": "r²SCAN+rVV10", "program": "our DFT code", "energy_above_hull_meV_per_atom": 0, "magnetic_order": "none"}, "notes_on_the_results": {"notes": ["Part of Pa 6d lies far down, among the s bands, which pull its lower mark down to −7.9 eV, and can pull its centre too, which comes out at −2.21 eV, so neither is given as a value.", "The highest energy at which Ba 5p holds most of the states is −12.71 eV, and the next band begins 3.75 eV above that."]}, "run_times": {"this_property": ["Our DFT code, r²SCAN+rVV10 single point with density of states, 2 runs (12 atoms, 100 k-points, 448-point k-mesh for the density of states): 43 to 86 s each on 16 vCPUs.", "Of these, the runs added for the analysis of the shells (methods run: r²SCAN+rVV10) used 23 vCPU-minutes.", "Of these, the runs added for the analysis of the band edges (methods run: r²SCAN+rVV10) used 11 vCPU-minutes.", "A calculation may also rest on runs that weren't added for it."]}}